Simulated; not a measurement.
{"formula": "KCu2NbSe4", "space_group": "Ama2", "property": "point defect", "of": {"defect": "Fe on Nb's site"}, "method": {"name": "HSE06 supercell at one k-point, with the atoms held where r²SCAN+rVV10 left them after a search in PBEsol, and corrected for its size", "program": "VASP 6.6.1, with our DFT code for the band gap and the permittivities, and pydefect 0.10.1 for the correction", "known_error": "Twelve levels of V to Ni in five semiconductors, none an oxide or halide, lay 0.2 eV too near the valence band on average and up to 0.75."}, "notes": ["Charges from +1 to −4 were calculated, in a supercell of 48 atoms whose images lie 9.5 Å apart. There, at one mean-value k-point, away from Γ, VASP relaxed 28 defect structures with PBEsol, and then, with r²SCAN+rVV10, the best at each charge that the defect held. A relaxation stops, often at its first step in the second functional, once it is predicted to gain under 4 meV more in the first or 8 meV in the second, and that gain is counted. One that runs out of steps may have up to 50 meV left. The size correction (after Kumagai and Oba) uses a static permittivity of 8.4 to 14.1 by axis.", "VASP then ran HSE06 on four of the defect's structures and on the perfect cell, with the atoms held. Those are the states that were stable in r²SCAN or might become so, with any other spin that lay lowest in PBEsol but that neither of the two could hold, and the hybrid hasn't tested any other charge. The valence-band top is the perfect cell's highest level, moved by r²SCAN's step from its k-point to the true top, and the gap of 2.2 eV is HSE06's by our DFT code.", "Where Fe has a partly filled d or f shell, its levels are less sure, since its structures and spins come from semilocal functionals, and a hybrid too can misplace such a shell.", "Only the nearest neighbours are listed, so longer bonds may be left out.", "The remaining notes are on the crystal's structure and ground state.", "r²SCAN+rVV10 puts Cu's and Ag's filled d levels too high, so such a compound's gap is typically 0.6 to 1.1 eV too narrow, and can close."], "values": {"host_band_gap_eV": 2.21, "stable_charges": [0, -1, -2], "transition_levels": [{"charges": "0/-1", "above_valence_band_eV": 0.64, "below_conduction_band_eV": 1.57}, {"charges": "-1/-2", "above_valence_band_eV": 1.21, "below_conduction_band_eV": 1.0}]}, "structure": {"cell": {"a": 7.62, "b": 18.814, "c": 5.639}, "sites": [["K", "4b", 0.25, 0.1822, 0], ["Cu", "4a", 0, 0, 0.2634], ["Cu", "4b", 0.25, 0.3929, 0.2453], ["Nb", "4b", 0.25, 0.3895, 0.7454], ["Se", "4b", 0.25, 0.2868, 0.4904], ["Se", "4b", 0.25, 0.4972, 0.4972], ["Se", "8c", 0.0089, 0.1076, 0.4964]], "relaxed_in": "r²SCAN+rVV10", "starting_structure": "a measured one from the Crystallography Open Database"}, "ground_state": {"method": "r²SCAN+rVV10", "program": "our DFT code", "energy_above_hull_meV_per_atom": 0, "magnetic_order": "none"}, "notes_on_the_results": {"notes": ["As the Fermi level rises through the gap, the defect's charge goes from 0 to −1, then −2. (0/−1) lies 0.64 eV above the valence-band top and 1.57 eV below the conduction-band bottom. (−1/−2) lies 1.21 eV above the valence-band top and 1.00 eV below the conduction-band bottom. No positive state was found to be stable in the gap (though the crossing (+1/0) lies only 0.04 eV inside the valence band).", "Counting from the valence-band top, the study from r²SCAN+rVV10's energies, in the same gap, has (+1/0) at 0.34 eV; (0/−1) at 0.90 eV; (−1/−2) at 1.43 eV.", "At a charge of −2, with five unpaired electrons and 81% of the atoms' spin on one Fe, it has 4 Se at 2.39 to 2.48 Å and 4 Cu at 2.71 to 2.79 Å, where Nb had 4 Se at 2.41 to 2.46 Å and 4 Cu at 2.82 Å. At a charge of −1, with four unpaired electrons and 88% of the atoms' spin on one Fe, it has 4 Se at 2.36 to 2.44 Å and 4 Cu at 2.71 to 2.80 Å, where Nb had 4 Se at 2.41 to 2.46 Å and 4 Cu at 2.82 Å. At a charge of 0, with three unpaired electrons and 87% of the atoms' spin on one Fe, it has 4 Se at 2.29 to 2.39 Å and 4 Cu at 2.70 to 2.80 Å, where Nb had 4 Se at 2.41 to 2.46 Å and 4 Cu at 2.82 Å."]}, "run_times": {"this_property": ["Our DFT code, r²SCAN single point, 2 runs (16 atoms): 21 s (24 k-points) and 43 s (120 k-points) on 4 vCPUs (AMD EPYC).", "Our DFT code, r²SCAN single point with band energies (16 atoms, 24 k-points, bands at 50 k-points): 20 s on 16 vCPUs (AMD EPYC).", "Our DFT code, r²SCAN single point with band energies (16 atoms, 24 k-points, bands at 18 k-points): 38 s on 4 vCPUs (AMD EPYC).", "Our DFT code, HSE06 single point with band energies (16 atoms, 36 k-points, bands at 3 k-points): 4.2 min on 16 vCPUs (AMD EPYC).", "Our DFT code, r²SCAN single point with band energies (16 atoms, 48 k-points, bands at 4 k-points): 33 s on 4 vCPUs (Intel Xeon).", "Our DFT code, r²SCAN DFPT Γ-point phonons, permittivity and Born charges with their ground state (16 atoms, 48 k-points, further k-points of its own for the field's response): 1.9 min on 16 vCPUs (AMD EPYC).", "Our DFT code, r²SCAN DFPT Γ-point phonons with their ground state (16 atoms, 162 k-points): 2.4 min on 16 vCPUs (AMD EPYC).", "pydefect, finite-size charge corrections, 32 runs: 2 to 4 s each on 4 vCPUs (AMD EPYC), summing to 97 s.", "Its runs, timed or not, include those on the perfect crystal, and the semilocal search for the defect's structures."]}}